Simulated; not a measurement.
{"formula": "Rb2CaCe2Se6", "space_group": "C2/m", "property": "spin–orbit splittings at the band edges", "method": {"name": "r²SCAN with spin–orbit coupling", "program": "dft", "known_error": "In our tests on 11 semiconductors with no atom heavier than tellurium, r²SCAN's split-off energies were typically 5% under the measured ones (in Carrier and Wei, arXiv:cond-mat/0403409), while its gaps are usually too narrow, and its spin splittings have had only one test against measurement (Sakano et al., arXiv:1205.3005)."}, "notes": ["The bands, and so the gap, were made self-consistent with spin–orbit coupling, with no atom moved.", "The crystal has an inversion, which with time reversal keeps every level twofold, so no band's spins are split.", "Coordinates of k are in the reciprocal axes of the conventional cell.", "The remaining notes are on the crystal's structure and ground state.", "r²SCAN leaves the 4f electron of trivalent Ce at the Fermi level, which can make an insulator a metal. A partly filled 4f shell has several states in r²SCAN, and a calculation can end in one that is up to 0.1 eV per atom above the lowest.", "The gap in r²SCAN+rVV10 is typically 20 to 30% too narrow, by our tests."], "caution": "The crystal's structure or ground state is in some doubt; see the notes after the results.", "structure": {"cell": {"a": 7.318, "b": 12.731, "c": 8.314, "beta": 106.41}, "sites": [["Rb", "4g", 0, 0.1622, 0], ["Ca", "2c", 0, 0, 0.5], ["Ce", "4h", 0, 0.3341, 0.5], ["Se", "4i", 0.2828, 0, 0.3052], ["Se", "8j", 0.2343, 0.1735, 0.6938]], "relaxed_in": "r²SCAN+rVV10", "starting_structure": "a calculated one from the Alexandria database"}, "values": {"r²SCAN_gap_without_the_coupling_eV": 1.24, "r²SCAN_gap_with_the_coupling_eV": 1.16, "valence_top_at": "Γ", "conduction_bottom_at": "near k = (0, 0.33, 0.5)", "valence_spin_splitting_meV": 0, "valence_spin_splitting_coefficient_α_eV_Å": 0, "conduction_spin_splitting_meV": 0, "conduction_spin_splitting_coefficient_α_eV_Å": 0}, "ground_state": {"method": "r²SCAN+rVV10", "program": "dft", "energy_above_hull_meV_per_atom": 54, "magnetic_order": "none"}, "notes_on_the_results": {"notes": ["Without the coupling, the valence edge at the zone-boundary point k = (0.5, 0.5, 0) has three levels within 301 meV. With it, the second pair of levels there lies 167 meV lower than the first, and the third 337 meV lower. The closest fit to one threefold level has a split-off energy of 154 meV. That doesn't count as a value, since levels so far apart may be unrelated, and fit by chance.", "Without the coupling, the conduction edge isn't a threefold level that lies clear of the other bands, so it gets no split-off energy.", "The remaining notes are on the crystal's structure and ground state.", "Its Ce comes out tetravalent, with no moment, which is doubtful in a compound without N, O, F or Cl: in our tests Ce was trivalent in all 30 such compounds that had a gap and a measured structure, though most of their formulas ask for that. So the real crystal, if it exists, may have moments on Ce, and then a narrower gap or none, whatever the method's usual error."]}, "run_times": {"this_property": ["r²SCAN single point, 2 runs (11 atoms): 15 s (30 k-points) and 27 s (100 k-points) on 4 vCPUs (Intel Xeon).", "r²SCAN single point with band energies (11 atoms, 30 k-points, bands at 77 k-points): 12 s on 16 vCPUs (AMD EPYC).", "r²SCAN single point with band energies (11 atoms, 30 k-points, bands at 33 k-points): 36 s on 4 vCPUs (Intel Xeon).", "r²SCAN+SOC single point with band energies (11 atoms, 30 k-points, with a search for the band edges over many further k-points): 16 s on 16 vCPUs (AMD EPYC).", "Together these used 13 vCPU-minutes."]}}